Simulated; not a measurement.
{"formula": "LiAgPu2Se4", "space_group": "P2/m", "property": "relaxed structure and formation energy", "method": {"name": "r²SCAN", "program": "dft", "known_error": "On compounds of Pa to Cm in our tests, with or without rVV10, it missed over 50 measured formation enthalpies by 0.07 to 0.08 eV per atom and 147 volumes by 2.2% on average."}, "notes": ["A learned potential took the relaxation's first steps, and DFT finished it. No distortion of lower symmetry was looked for, except any that an order of spins or orbitals brings, so the crystal may be unstable against one.", "The values with spin–orbit coupling rest on a further run, with no atom moved and the spins started along c. All the others leave it out. With Pa to Cm we haven't tested the coupling's effect on the formation energy against measurement, and it can differ much between functionals and between programs.", "The hull is built from a list of measured and predicted phases of these elements, in the same method. Most of those were relaxed by a learned potential and then loosely by DFT, which in a few left the potential's cell as it was.", "In our tests the cohesive energies of 22 transition metals missed by 0.4 eV per atom on average, and a compound carries its elements' errors in proportion.", "In our tests the cohesive energies of Th to Cm missed by up to 1 eV per atom.", "The density takes Pu's mass number as 244.", "A label such as Pu1 counts that element's sites, in the structure's order.", "Our list of phases has no other structure of this formula, so none was compared.", "A partly filled 5f shell has several states in r²SCAN, and a calculation can end in one that is up to 0.1 eV per atom above the lowest, with another gap and another ranking of the magnetic orders.", "The moments on plutonium are the spins alone, without the orbital moment, which opposes the spin and is usually as large or larger. The real moments on plutonium, and their order, may be quite different, or they may vanish. With five 5f electrons plutonium's real moment is about 1 μB at most, and with six it is zero, so a larger spin here doesn't mean a larger real moment.", "Plutonium has no stable isotope, so this crystal is radioactive.", "Its two gaps alone don't show whether spin–orbit coupling has inverted the bands.", "r²SCAN can choose the wrong magnetic order, or give one to a crystal that really has none."], "caution": "Some of these results are doubtful; see the notes after them.", "structure": {"cell": {"a": 6.832, "b": 4.239, "c": 7.31, "beta": 111.07}, "sites": [["Li", "1a", 0, 0, 0], ["Ag", "1f", 0, 0.5, 0.5], ["Pu", "1e", 0.5, 0.5, 0], ["Pu", "1g", 0.5, 0, 0.5], ["Se", "2m", 0.2462, 0, 0.7524], ["Se", "2n", 0.2484, 0.5, 0.2459]], "relaxed_in": "r²SCAN", "before_relaxation": {"source": "a calculated one from the Alexandria database", "space_group": "P2/m", "cell": {"a": 6.768, "b": 4.197, "c": 7.254, "beta": 110.88}, "sites": [["Li", "1a", 0, 0, 0], ["Ag", "1f", 0, 0.5, 0.5], ["Pu", "1e", 0.5, 0.5, 0], ["Pu", "1g", 0.5, 0, 0.5], ["Se", "2m", 0.2494, 0, 0.7547], ["Se", "2n", 0.2491, 0.5, 0.2456]]}}, "values": {"formation_energy_eV_per_atom": -1.501, "energy_above_hull_meV_per_atom": 14, "cohesive_energy_eV_per_atom": 4.13, "band_gap_eV": 0.41, "gap_is_direct": false, "least_direct_gap_eV": 0.53, "density_g_per_cm3": 7.72, "volume_Å3_per_atom": 24.7, "magnetic_order": "ferromagnetic", "kind_of_order_is_decided_in_this_method": false, "net_moment_μB_per_formula_unit": 10.0, "formation_energy_with_spin_orbit_eV_per_atom": -1.476, "band_gap_with_spin_orbit_eV": 0.41, "dimensions_of_bonding": 3, "is_polar": false, "nearest_neighbours_Å": {"Li–Se": 2.88, "Pu–Se": 2.9, "Ag–Se": 2.91}, "neighbours": {"Li": "6 Se (2 at 2.88 and 4 at 2.90 Å) [LiSe₆ octahedron, angles 86 to 94°]", "Ag": "6 Se (4 at 2.91 and 2 at 2.93 Å) [AgSe₆ octahedron, angles 86 to 94°]", "Pu1": "6 Se (2 at 2.90 and 4 at 2.92 Å) [PuSe₆ octahedron, angles 87 to 93°]", "Pu2": "6 Se (4 at 2.93 and 2 at 2.95 Å) [PuSe₆ octahedron, angles 87 to 93°]", "Se1": "1 Li at 2.88 Å, 2 Ag at 2.91 Å and 3 Pu (2 at 2.92 and 1 at 2.95 Å)", "Se2": "3 Pu (1 at 2.90 and 2 at 2.93 Å), 2 Li at 2.90 Å and 1 Ag at 2.93 Å"}, "lowest_mixture_of_other_formulas": [{"formula": "Pu2Se3", "space_group": "Pnma", "share_of_atoms": 0.625, "formation_energy_eV_per_atom": -1.955, "structure_is_from": "the Materials Project"}, {"formula": "Ag2Se", "space_group": "P2_12_12_1", "share_of_atoms": 0.188, "formation_energy_eV_per_atom": -0.132, "structure_is_from": "the Materials Project"}, {"formula": "Li2Se", "space_group": "Fm-3m", "share_of_atoms": 0.188, "formation_energy_eV_per_atom": -1.429, "structure_is_from": "the Materials Project"}], "energy_above_that_mixture_meV_per_atom": 14}, "notes_on_the_results": {"notes": ["Through its 6 Se, Li shares edges with 2 Li, 4 Ag and 6 Pu, and corners with 6 Pu. Through its 6 Se, Ag shares edges with 4 Li, 2 Ag and 6 Pu, and corners with 6 Pu. Through its 6 Se, Pu1 shares edges with 4 Li, 2 Ag and 6 Pu, and corners with 6 Ag. Through its 6 Se, Pu2 shares edges with 2 Li, 4 Ag and 6 Pu, and corners with 6 Li.", "The formation energy is relative to bcc Li, fcc Ag, distorted δ-Pu (not its usual form, antiferromagnetic in r²SCAN, unlike the real metal) and trigonal Se.", "The magnetic order is undecided, since the states that were compared may fill their orbitals differently.", "The band gap is indirect, from the zone-boundary point k = (0.5, 0, 0) to the zone-boundary point k = (0, 0.5, 0.5). Both edges of the gap belong to the majority spin. The least direct gap within one spin lies at the zone-boundary point k = (0, 0.5, 0.5). r²SCAN puts the filled 5f levels of plutonium too high and the empty ones too low, so the real gap may be much wider than r²SCAN's. Here k is in the reciprocal axes of the conventional cell."]}, "run_times": {"relaxation_and_ground_state": ["The learned potential PET-OMat, first guess at the structure, which DFT may not use (8 atoms): 8 s on 4 vCPUs (AMD EPYC).", "r²SCAN single point, 17 runs (spin-polarised): from 56 s (8 atoms, 54 k-points, light settings) to 3.7 min (8 atoms, 72 k-points, light settings) on 4 vCPUs (Intel Xeon), summing to 41 min.", "r²SCAN single point, 9 runs (spin-polarised): from 45 s (16 atoms, 3×3×3 k-mesh, light settings) to 14 min (16 atoms, 120 k-points) on 16 vCPUs (Intel Xeon), summing to 51 min.", "r²SCAN relaxation, 3 runs (spin-polarised): from 2.4 min (8 atoms, 96 k-points, 8 steps) to 24 min (16 atoms, 60 k-points, 7 steps) on 16 vCPUs (Intel Xeon), summing to 31 min.", "r²SCAN relaxation (16 atoms, 120 k-points, spin-polarised, 8 steps): 25 min on 32 vCPUs (Intel Xeon).", "r²SCAN relaxation, with its SCF unconverged, 2 runs (16 atoms, spin-polarised): 3.6 min (60 k-points) and 4.6 min (120 k-points) on 16 vCPUs (Intel Xeon).", "r²SCAN single point with band energies, 3 runs (8 atoms, 200 k-points, spin-polarised): from 3.3 min (bands at 210 k-points) to 5.1 min (bands at 22 k-points) on 16 vCPUs (Intel Xeon), summing to 12 min.", "r²SCAN single point with band energies (8 atoms, 54 k-points, bands at 17 k-points, spin-polarised): 4.3 min on 4 vCPUs (Intel Xeon).", "r²SCAN+SOC single point with band energies, 2 runs (8 atoms, 54 k-points): 4.8 min (bands at 17 k-points) and 9.1 min (with a search for the band edges over many further k-points) on 16 vCPUs (Intel Xeon).", "Together these used 47 vCPU-hours."]}}